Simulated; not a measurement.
{"formula": "GaAl3O6", "space_group": "P-1", "property": "core-level shift in X-ray photoemission", "of": {"line": "Al 2p", "reference": "aluminium, in space group 225"}, "method": {"name": "r²SCAN without spin–orbit coupling, with a core electron taken out of one atom in a supercell of 80 atoms, and the valence electrons relaxed (ΔSCF). Our own script subtracts the reference crystal's result", "program": "VASP 6.6.1, with our DFT code and pydefect 0.10.1 for a charged supercell's images", "known_error": "In our tests on 16 lines of oxides with a gap, 11 shifts were 0.4 to 1.5 eV above the measured ones, by 1.1 on average, and the others, which were Ti's and those of the narrow-gap Bi₂O₂Se, were up to 0.8 below them."}, "notes": ["The hole leaves the supercell charged. The screening part includes a correction of +0.71 eV for its periodic images, with the electrons' permittivity of 3.1 to 3.2 that our DFT code gives in r²SCAN.", "Where Al is bonded to oxygen or fluorine, as here, its line is less sure than usual. In our tests on oxides, a second code's shifts differed from VASP's by 0.3 to 0.5 eV.", "Counted from the valence band's top, as the known error's measurements of such crystals are too, a shift tells as much of that top as of the atom's charge. Counted from the Fermi level, as most spectra are, the line would lie higher by up to that top's real distance from the conduction band. The top is r²SCAN's, whose error differs between kinds of state, so a small shift between two crystals with unlike tops may be the functional's.", "The sites of Al are numbered as the structure lists them, and a value without a site is the mean over its atoms.", "A positive shift is a higher binding energy than the reference's. The initial-state part is from the level's depth in the ground state, and the screening part is positive where the hole is screened less well than in the reference. Satellites, vibrations and surfaces are left out.", "The level's depth is from the crystal's own cell, and the screening part from two runs of the supercell with the same settings, with the hole and without. There the hole's atom is a species of its own, and the others may have softer PAW files.", "The reference was calculated at its measured structure.", "The remaining notes are on the crystal's structure and ground state.", "The gap in r²SCAN is typically 20 to 30% too narrow, by our tests."], "values": {"binding_energy_from_the_valence_band_top_eV": 72.26, "binding_energy_shift_eV": -0.44, "initial_state_part_eV": -2.95, "screening_part_eV": 2.51, "binding_energy_from_the_valence_band_top_by_site_eV": {"Al1": 72.02, "Al2": 72.38, "Al3": 72.37}, "binding_energy_shift_by_site_eV": {"Al1": -0.69, "Al2": -0.32, "Al3": -0.33}, "initial_state_part_by_site_eV": {"Al1": -3.28, "Al2": -2.78, "Al3": -2.79}, "screening_part_by_site_eV": {"Al1": 2.6, "Al2": 2.46, "Al3": 2.47}, "counted_from": "the valence band's top", "reference_counted_from": "the Fermi level"}, "structure": {"cell": {"a": 5.67, "b": 5.864, "c": 6.13, "alpha": 76.17, "beta": 76.28, "gamma": 89.99}, "sites": [["Ga", "2i", 0.2041, 0.2051, 0.181], ["Al", "2i", 0.2035, 0.7043, 0.1822], ["Al", "2i", 0.3173, 0.0799, 0.6822], ["Al", "2i", 0.3179, 0.579, 0.6813], ["O", "2i", 0.1093, 0.3299, 0.6803], ["O", "2i", 0.1165, 0.8329, 0.6678], ["O", "2i", 0.2577, 0.5078, 0.003], ["O", "2i", 0.2586, 0.9907, 0.0034], ["O", "2i", 0.433, 0.6613, 0.3453], ["O", "2i", 0.4389, 0.1643, 0.3518]], "relaxed_in": "r²SCAN", "starting_structure": "an ordered model of a disordered alloy, made by putting other elements into a structure from the Materials Project or the Crystallography Open Database and relaxing it with the learned potential PET-OMat"}, "ground_state": {"method": "r²SCAN", "program": "our DFT code", "energy_above_hull_meV_per_atom": 12, "magnetic_order": "none"}, "run_times": {"this_property": ["Our DFT code, r²SCAN DFPT permittivity and Born charges with their ground state (20 atoms, 48 k-points, further k-points of its own for the field's response): 11 s on 16 vCPUs (AMD EPYC).", "pydefect, image-charge correction: 2 s on 4 vCPUs (Intel Xeon).", "Its runs, timed or not, include those on its reference."]}}